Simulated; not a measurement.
{"fragment": "Cl", "formula": "Cl", "covered_by": "F*, 21 in the cell, or 16.9 a nm²", "face": "tetragonal MoSi₂(112)", "about": "Part of a network of reactions for the thermal atomic layer deposition of MoSi2 on itself. The slab was cut from the crystal at rev-vdW-DF2's lattice (a = 3.215, c = 7.867 Å), and is 8.3 Å thick, with its lowest 57% of atoms held and Si outermost. In rev-vdW-DF2 it had the lowest surface energy of 19 endings of 9 low-index faces that aren't polar, each in its smallest cell, at chemical potentials midway between those of the film's equilibria with its two neighbouring solids. In rev-vdW-DF2's tests of this slab with Cl, CO and an adatom, a finer k-mesh than the energies' moved an energy of adsorption by up to 0.02 eV (1.8%), a wider cell (where the site was the same) by 0.03 eV (2.3%), and more held layers by 0.09 eV (7.4%), where the percentages are of those energies' mean size. Its outer atoms shift off their symmetric places, in patterns that lie within 0.02 eV a cell of one another. The film is taken to be this form of the crystal, though it may grow in another, or be amorphous.", "method": "Plane-wave PAW DFT in our DFT code. rev-vdW-DF2 made the structures and vibrations, from starts that learned potentials proposed, and r²SCAN+rVV10, optB88-vdW and RPBE are single points on those structures. optB88-vdW is close kin to rev-vdW-DF2, so their agreement shows little. RPBE has no dispersion, so it binds large fragments too weakly, to the slab and to each other. A star marks what is adsorbed. Energies are electronic, with no zero-point energy unless they say so. PET-MAD ran with D3 dispersion. The slab is Mo24Si60, with its lowest 48 atoms held, in a cell of 1.24 nm² by 25 Å, with a dipole correction. Its k-mesh is 2×2 shifted for structures and 3×3 for energies, which are extrapolated from a Gaussian smearing of 0.2 eV. Each energy had a search for lower electronic states. rev-vdW-DF2's also tested for a magnet, and the other methods have spin only where it found one. In a bond or a structure the slab's atoms are marked (s) and the layer's (l), and z is from the slab's highest atom under the layer alone. Atoms count as bonded within 1.22 times the sum of their covalent radii plus 0.1 Å, and hollows of different stacking aren't told apart. Wavenumbers are with the slab held still, so by the reduced mass the stretch of a bond to one of its atoms is too low, by up to about half where that atom is much the lighter. The layer is held still too, so the stretch of a heavy atom's bond to one of its light atoms can be several times too low. The layer's copies are spectators, and whatever the equation names is added to them. Every structure has that same count, which stay whole on the slab but are arranged anew, and its energy is taken against the layer alone, as its own search arranged it, which needn't be the lowest way. What is added can squeeze the spectators into the rest of a small cell, which can cost more than on a wide face at this coverage. Only a metal atom that is added, bare or in a complex, may bond to spectators, and not if one of its ligands is their like. Any other bond to one counts as another species, and so as another step. Whether such a layer would form, or last at a process's temperature, isn't tested here.", "the_layer_alone_in_rev-vdW-DF2": {"copies_by_their_bonds": {"F to 1 Si": 11, "F to 2 Si": 6, "F to 1 Mo and 1 Si": 4}, "it_rebuilds_the_face": "It moves atoms of the slab by up to about 1.4 Å."}, "known_errors": ["Against 9 binding energies of H, O and small molecules on Ru, Rh and Ir, derived from measurements, the mean absolute error was 0.33 eV (29% of the mean size) in rev-vdW-DF2, 0.49 (43%) in r²SCAN+rVV10, 0.33 (29%) in optB88-vdW and 0.29 (25%) in RPBE. In rev-vdW-DF2, all of them were too strong. RPBE's error is mostly that of NH₃ and two alkanes, which it binds too weakly or not at all. In rev-vdW-DF2, 7 differences between them of over 0.2 eV (0.61 on average) were 25% off, and 100% had the right sign. So rev-vdW-DF2 missed our pass mark (0.2 eV and 25%, with differences under 50% off and 85% right in sign). Trends between faces are barely tested. No measured case had a halogen, a precursor or a large ligand, or was on Mo or a compound.", "That check is of clean faces. Among spectators only two values were checked, water's binding among O on Ru and CO's barrier to burning among O on Rh (with 0.44 of a layer, against the measured 0.5), and the mean absolute error was 0.18 eV (20% of the mean size) in rev-vdW-DF2, 0.33 (37%) in r²SCAN+rVV10, 0.18 (21%) in optB88-vdW and 0.27 (30%) in RPBE. These are too few for a pass.", "A lower arrangement may exist. A fragment that is no step's reactant has seldom had such a start.", "Of 161 random states and tops on covered faces, a search twice as long from another seed found one lower by over 0.1 eV for 29 (18%), by 1.12 eV at most, and only a higher one for 25. It found one for 1 of the 2 that had none.", "In 14 random cases with no spin in the narrower cells, VASP's r²SCAN+rVV10 gave the saddles' heights over their two ends within 0.008 eV of this program's on average (1.0% of their mean size), and 0.04 eV at worst."], "search": "The learned potential PET-MAD relaxed 124 starts, and then 64 changes to the lowest. Some were set aside, as one of the slab's atoms left its site (32 starts). Another learned potential relaxed the lowest again. DFT relaxed 5 of the proposed structures.", "reaction": "Cl(g) → Cl*", "its_energy_eV": {"covered": {"rev-vdW-DF2": -2.43, "r²SCAN+rVV10": -2.59, "optB88-vdW": -2.48, "RPBE": -1.6, "range": "0.99 eV, 44% of their mean size (0.16 eV without RPBE)", "signs": "agree"}, "clean": {"rev-vdW-DF2": -3.78, "r²SCAN+rVV10": -3.88, "optB88-vdW": -3.77, "RPBE": -3.45}}, "rise_from_the_clean_face_eV": {"rev-vdW-DF2": 1.35, "r²SCAN+rVV10": 1.29, "optB88-vdW": 1.28, "RPBE": 1.85, "range": "0.57 eV, 40% of their mean size (0.07 eV without RPBE)", "signs": "agree"}, "in_rev-vdW-DF2": {"bonded": "Cl to 1 Si", "bonded_on_the_clean_face": "Cl to 1 Si", "bonds_to_the_slab_Å": {"Cl1–Si(s)": [2.06]}, "bader_charge_e": -0.66, "work_function_eV": {"the_layer_alone": 6.63, "with_it": 6.7}, "to_the_nearest_spectators_Å": ["Cl1–F(l) 2.87", "Cl1–F(l) 3.01", "Cl1–F(l) 3.11"], "structure_Å": "Cl1 0.00 0.00 1.44; Si(s) 0.24 -0.10 -0.60; F(l) 1.56 -1.63 -0.33; F(l) -1.97 1.69 -0.08; F(l) -0.14 3.03 0.77"}, "notes_on_the_results": {"doubts": ["Cl*, with the layer, moves an atom of the slab by about 1.18 Å, so it doesn't simply lie on the face as that was cut."]}, "run_times": ["a search for a fragment's layers with the learned potential PET-MAD (113 atoms): 2,383 s on 16 vCPUs (AMD EPYC).", "anneals by molecular dynamics, and relaxations with a learned potential, and not DFT (105 atoms): 128 s on one shared H100.", "relaxations with a learned potential, and not DFT, 2 runs (105 to 106 atoms): 2 s each on one shared H100.", "rev-vdW-DF2 relaxation of a slab in our DFT code, 10 runs (105 to 106 atoms): 60 to 283 s each on 16 vCPUs (AMD EPYC, Intel Xeon).", "rev-vdW-DF2 single point on a slab in our DFT code, with a search for lower electronic states, 3 runs (105 to 106 atoms): 41 to 348 s each on 16 vCPUs (AMD EPYC).", "a search for a fragment's poses with the learned potential PET-MAD (85 atoms): 50 s on 16 vCPUs (AMD EPYC).", "a search for a fragment's poses among spectators with the learned potential PET-MAD (106 atoms): 1,200 s on 16 vCPUs (AMD EPYC).", "r²SCAN+rVV10 single point on a slab in our DFT code, with a search for lower electronic states, 2 runs (105 to 106 atoms): 104 to 300 s each on 16 vCPUs (AMD EPYC, Intel Xeon).", "optB88-vdW single point on a slab in our DFT code, with a search for lower electronic states, 2 runs (105 to 106 atoms): 33 to 36 s each on 16 vCPUs (AMD EPYC).", "RPBE single point on a slab in our DFT code, with a search for lower electronic states, 2 runs (105 to 106 atoms): 29 to 59 s each on 16 vCPUs (AMD EPYC, Intel Xeon).", "rev-vdW-DF2 force constants of an adsorbate by finite differences in our DFT code (106 atoms): 90 s on 16 vCPUs (AMD EPYC)."]}